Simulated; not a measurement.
{"formula": "C15H14N4O4", "space_group": "P-1", "property": "Bader charges", "method": {"name": "r²SCAN+rVV10, with Bader's analysis of the density", "program": "our DFT code", "known_error": "In our tests on over 100 crystals, our DFT code's and VASP's mean charges of an element differed by 0.01 e in the median, and by about 0.3 e at most, in perchlorates, where our DFT code's match a calculation with all the electrons."}, "notes": ["Sites are numbered by element in the order of the structure's list, and are given only where an element's atoms differ by 0.05 e or more.", "A Bader charge is not an oxidation state: in a salt it's usually smaller, and in an alloy it also counts how the atoms share the space.", "Our own script averages the atoms' charges, and gives any maximum of the density on a bond between two like atoms of a non-metal or metalloid to those atoms."], "caution": "The crystal's structure or ground state is in some doubt; see the notes after the results.", "values": {"mean_charges_e": {"C": 0.11, "H": 0.1, "O": -0.5, "N": -0.26}, "charges_of_unlike_sites_e": {"C1": -0.04, "C2": -0.05, "C3": -0.04, "C4": -0.06, "C5": -0.05, "C6": -0.03, "C7": 0.65, "C8": 0.32, "C9": 0.01, "C10": 0.06, "C11": 0.54, "C12": 0.05, "C13": 0.26, "C14": 0.02, "C15": -0.03, "H1": 0.08, "H2": 0.04, "H3": 0.06, "H4": 0.09, "H5": 0.05, "H6": 0.05, "H7": 0.5, "H8": 0.15, "H9": 0.03, "H10": 0.16, "H11": 0.05, "H12": 0.12, "H13": 0.04, "H14": 0.02, "O1": -0.53, "O2": -0.49, "O3": -0.48, "O4": -0.51, "N1": 0.32, "N2": -0.89, "N3": 0.32, "N4": -0.81}, "mean_basin_volumes_Å3": {"C": 10.0, "H": 5.9, "O": 16.5, "N": 10.0}}, "structure": {"cell": {"a": 7.555, "b": 9.164, "c": 10.042, "alpha": 97.06, "beta": 93.96, "gamma": 97.71}, "sites": [["C", "2i", 0.0371, 0.2297, 0.2928], ["C", "2i", 0.0284, 0.6394, 0.6634], ["C", "2i", 0.0347, 0.9024, 0.6644], ["C", "2i", 0.1641, 0.6408, 0.5767], ["C", "2i", 0.1712, 0.9038, 0.5781], ["C", "2i", 0.2372, 0.7731, 0.5334], ["C", "2i", 0.3087, 0.6744, 0.3095], ["C", "2i", 0.3242, 0.2906, 0.956], ["C", "2i", 0.3491, 0.7513, 0.9204], ["C", "2i", 0.3837, 0.7715, 0.4371], ["C", "2i", 0.3898, 0.3779, 0.0821], ["C", "2i", 0.419, 0.1848, 0.895], ["C", "2i", 0.4191, 0.8351, 0.0435], ["C", "2i", 0.4428, 0.6481, 0.8596], ["C", "2i", 0.4436, 0.2708, 0.5004], ["H", "2i", 0.0159, -0.0044, 0.3015], ["H", "2i", 0.0248, 0.4647, 0.3037], ["H", "2i", 0.1427, 0.2286, 0.2252], ["H", "2i", 0.1846, 0.6998, 0.2603], ["H", "2i", 0.2128, 0.5378, 0.5419], ["H", "2i", 0.2253, 1.0072, 0.5438], ["H", "2i", 0.1853, 0.5037, 0.1027], ["H", "2i", 0.2219, 0.7697, 0.8742], ["H", "2i", 0.3416, 0.2729, 0.5723], ["H", "2i", 0.3647, 0.1202, 0.8001], ["H", "2i", 0.411, 0.8845, 0.41], ["H", "2i", 0.3909, 0.5836, 0.7644], ["H", "2i", 0.3919, 0.1911, 0.4122], ["H", "2i", 0.4673, 0.3805, 0.4677], ["O", "2i", 0.058, 0.3849, 0.9432], ["O", "2i", 0.1278, 0.2536, 0.7653], ["O", "2i", 0.1676, 0.9501, 0.0557], ["O", "2i", 0.3832, 0.017, 0.2149], ["N", "2i", 0.1606, 0.3099, 0.8834], ["N", "2i", 0.3055, 0.4843, 0.1445], ["N", "2i", 0.3167, 0.9411, 0.1088], ["N", "2i", 0.3858, 0.5659, 0.2617]], "relaxed_in": "r²SCAN+rVV10", "starting_structure": "a measured one from the Crystallography Open Database"}, "ground_state": {"method": "r²SCAN+rVV10", "program": "our DFT code", "energy_above_hull_meV_per_atom": 407, "magnetic_order": "none"}, "notes_on_the_results": {"notes": ["The remaining notes are on the crystal's structure and ground state.", "Its volume ends 8% smaller than in the measured structure from which it began. The calculation leaves out thermal and zero-point expansion.", "In our tests on crystals of molecules, so narrow a gap in r²SCAN+rVV10 was typically 25 to 40% narrower than HSE06's, which may itself be too narrow."]}, "run_times": {"this_property": ["Our DFT code, r²SCAN+rVV10 single point with Bader charges (74 atoms, 60 k-points): 87 s on 16 vCPUs (Intel Xeon)."]}}